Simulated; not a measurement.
{"material": "amorphous Ta₀.₆Sm₀.₄O₂.₁ on GaN", "family": "amorphous insulators on GaN and silicon carbide", "design": {"channel": "GaN", "host": "Ta", "guest": "Sm", "share": 0.4, "nitrogen": 0}, "what": "one cell of amorphous Ta₀.₆Sm₀.₄O₂.₁", "formula": "Sm12Ta18O63", "method": "Quenched from the melt with the learned potential PET-MAD, which also gave the vibrations, and relaxed with its cell in r²SCAN (our DFT code). The gap with vibrations is from one snapshot, so its difference from the gap at rest is noisy. A gap is at Γ. It passes over one filled level for every 20 anions, and up to as many empty ones that are spread over fewer than ten atoms. The optical permittivity is from r²SCAN in VASP.", "check_against_measurements": {"summary": "Barriers for holes were compared with 18 photoemission values from three groups, mostly of simple oxides on GaN. A change of insulator within one group's values was 0.63 eV off, against 1.03 eV for predicting no change, but among the metal oxides alone it was hardly better than predicting no change. Barriers for electrons failed the same check (1.6 eV off, no better than no change), and oxynitrides, the interface's own dipole and the other properties are unchecked.", "properties": {"barrier for holes": {"bar": "missed, with an error in a change of 0.63 eV, where 0.5 was allowed and predicting no change gives 1.03", "least_change_taken_as_resolved": "0.65 eV"}}, "failed": {"barrier for electrons": "an error in a change of 1.63 eV, against a bar of 0.50 and 1.60 for predicting no change"}}, "known_limit": "Against 12 measured cases on GaN and SiC, ten of this method's conduction edges were within about 0.8 eV, as often high as low. MgO's was about 3 eV too low, and that of an oxide of Al and Ti 1.5 eV too high. So a change in the barrier for electrons between insulators was no better than predicting none. Where our DFT code holds a lanthanide's 4f shell in the core, it uses pslibrary's PAW files with an added f projector. That projector was set by agreement with VASP, so a repeat in VASP isn't wholly independent.", "caveats": ["The learned potential treated Sm as Y. DFT has Sm with its 4f shell in the core, so the edges leave out any 4f levels.", "By our own rule, a cell is partly crystallised if its cations' strongest Bragg peak is over half a perfect crystal's. Glassy ones have 0.15 to 0.4 of it, and some lie between.", "The hybrid's gaps of these glasses can miss those of real films by about 2 eV either way. Silica's is 9.9 eV against a measured 8.9 (Afanas'ev and Stesmans, 2000), and MgO's barriers on GaN are 2.3 eV for holes and 0.1 for electrons, against a measured 1.2 and 2.8 (Supardan and colleagues, 2019)."], "quench_ps": 14.4, "partly_crystallised": false, "density_g_cm3": 7.207, "optical_permittivity_zz": 3.819, "gap_ev": {"r2scan": 4.284, "hse06": 5.292, "dielectric_dependent_pbe0": 6.17, "dielectric_dependent_pbe0_with_vibrations": 5.891}, "cations": {"Sm": {"anions_around": 6.833, "median_bond_angstrom": 2.382}, "Ta": {"anions_around": 5.556, "median_bond_angstrom": 1.97}}, "largest_force_left_ev_angstrom": 0.038, "structure_from_learned_potential": {"lattice_angstrom": [[11.097, 0.0, 0.0], [0.0, 11.097, 0.0], [0.0, 0.0, 11.097]], "sites_fractional": [["O", 0.17, 0.7915, 0.4403], ["Sm", 0.8527, 0.3357, 0.4412], ["O", 0.3746, 0.6464, 0.5368], ["O", 0.907, 0.6792, 0.6745], ["O", 0.2028, 0.004, 0.9115], ["O", 0.6063, 0.6218, 0.9369], ["O", 0.382, 0.7405, 0.9999], ["O", 0.0524, 0.1387, 0.7637], ["Sm", 0.3376, 0.9374, 0.0332], ["Ta", 0.7079, 0.1684, 0.1665], ["Ta", 0.0235, 0.5503, 0.6472], ["Ta", 0.5537, 0.4294, 0.6044], ["O", 0.3562, 0.3783, 0.2686], ["O", 0.3443, 0.0736, 0.191], ["O", 0.733, 0.2165, 0.3434], ["Ta", 0.6907, 0.7517, 0.9887], ["Ta", 0.0522, 0.8315, 0.3354], ["Sm", 0.2569, 0.7802, 0.62], ["O", 0.4385, 0.1083, 0.4313], ["O", 0.7709, 0.6562, 0.1642], ["O", 0.1322, 0.6642, 0.7214], ["O", 0.963, 0.3741, 0.2677], ["O", 0.5897, 0.5452, 0.4891], ["Sm", 0.7868, 0.8092, 0.5654], ["O", 0.9386, 0.2008, 0.5747], ["Ta", 0.6897, 0.5804, 0.2947], ["Ta", 0.9529, 0.2854, 0.7548], ["Sm", 0.0017, 0.8066, 0.8152], ["O", 0.2628, 0.619, 0.2253], ["O", 0.1132, 0.9448, 0.2013], ["O", 0.9382, 0.9759, 0.9481], ["O", 0.8068, 0.5146, 0.3874], ["Sm", 0.1372, 0.4901, 0.3061], ["Sm", 0.7656, 0.0416, 0.8483], ["O", 0.1432, 0.3883, 0.1149], ["Ta", 0.9694, 0.3529, 0.0998], ["O", 0.1163, 0.3988, 0.7054], ["O", 0.8878, 0.9504, 0.6831], ["Ta", 0.5115, 0.7159, 0.4765], ["O", 0.9054, 0.7921, 0.4039], ["O", 0.8084, 0.224, 0.7996], ["O", 0.3502, 0.2961, 0.0402], ["O", 0.007, 0.3344, 0.9125], ["O", 0.5077, 0.6497, 0.2959], ["Ta", 0.9812, 0.0113, 0.1083], ["O", 0.0183, 0.9873, 0.4356], ["O", 0.0827, 0.7398, 0.9922], ["O", 0.9147, 0.8451, 0.1626], ["O", 0.4157, 0.744, 0.7718], ["O", 0.1172, 0.9192, 0.6892], ["Ta", 0.4605, 0.3791, 0.1438], ["O", 0.8567, 0.7316, 0.9495], ["Ta", 0.4354, 0.6099, 0.876], ["Sm", 0.2314, 0.2969, 0.5674], ["O", 0.1794, 0.107, 0.5803], ["O", 0.5552, 0.2355, 0.1478], ["O", 0.4687, 0.976, 0.898], ["O", 0.6659, 0.8534, 0.8509], ["O", 0.9439, 0.5176, 0.0599], ["O", 0.7032, 0.0715, 0.0284], ["O", 0.0684, 0.535, 0.4913], ["Sm", 0.2144, 0.3565, 0.9085], ["Ta", 0.441, 0.9956, 0.3097], ["O", 0.1665, 0.306, 0.3868], ["O", 0.8951, 0.4249, 0.6601], ["Sm", 0.7514, 0.8825, 0.2794], ["Sm", 0.6314, 0.1211, 0.4943], ["Ta", 0.5134, 0.9094, 0.7534], ["O", 0.4148, 0.3569, 0.5616], ["Ta", 0.963, 0.6852, 0.0909], ["O", 0.5221, 0.5033, 0.7547], ["O", 0.8537, 0.0553, 0.2102], ["O", 0.6708, 0.3113, 0.5725], ["Ta", 0.3971, 0.6817, 0.1675], ["O", 0.2989, 0.5206, 0.8642], ["O", 0.2871, 0.218, 0.7726], ["Ta", 0.011, 0.0437, 0.5904], ["O", 0.6209, 0.827, 0.1171], ["O", 0.7375, 0.9672, 0.4622], ["O", 0.6125, 0.0323, 0.6923], ["O", 0.3558, 0.9585, 0.6852], ["O", 0.3778, 0.8488, 0.2092], ["Sm", 0.2222, 0.2278, 0.2142], ["O", 0.0465, 0.1732, 0.1088], ["O", 0.4416, 0.5347, 0.0633], ["Ta", 0.2263, 0.0627, 0.7557], ["O", 0.5863, 0.7879, 0.6163], ["O", 0.81, 0.2841, 0.0948], ["O", 0.043, 0.6718, 0.2462], ["O", 0.6805, 0.7339, 0.3978], ["O", 0.6122, 0.4516, 0.2196], ["O", 0.4421, 0.8647, 0.4295], ["O", 0.5996, 0.0231, 0.2644]]}, "structure_after_r2scan": {"lattice_angstrom": [[11.622, -0.031, 0.154], [-0.031, 11.171, -0.096], [0.154, -0.096, 10.773]], "sites_fractional": [["O", 0.1666, 0.8122, 0.4296], ["Sm", 0.8384, 0.3277, 0.4471], ["O", 0.3834, 0.6566, 0.5184], ["O", 0.9137, 0.6896, 0.6836], ["O", 0.1777, 0.9737, 0.8841], ["O", 0.6029, 0.6339, 0.9379], ["O", 0.3622, 0.7135, 0.0106], ["O", 0.0561, 0.1473, 0.7611], ["Sm", 0.2739, 0.8961, 0.0409], ["Ta", 0.7092, 0.1704, 0.1623], ["Ta", 0.0238, 0.5628, 0.6609], ["Ta", 0.5579, 0.4236, 0.604], ["O", 0.4171, 0.322, 0.2775], ["O", 0.3421, 0.0515, 0.1631], ["O", 0.7083, 0.2238, 0.338], ["Ta", 0.689, 0.7587, 0.991], ["Ta", 0.0451, 0.8496, 0.3369], ["Sm", 0.2495, 0.7684, 0.6107], ["O", 0.4023, 0.0869, 0.4107], ["O", 0.7697, 0.6628, 0.1595], ["O", 0.1296, 0.6694, 0.742], ["O", 0.9645, 0.3498, 0.2799], ["O", 0.5929, 0.5396, 0.4848], ["Sm", 0.7816, 0.8158, 0.582], ["O", 0.9524, 0.2138, 0.5726], ["Ta", 0.6947, 0.5758, 0.291], ["Ta", 0.96, 0.2925, 0.7537], ["Sm", 0.0072, 0.8315, 0.8214], ["O", 0.2762, 0.5859, 0.2471], ["O", 0.1066, 0.947, 0.1857], ["O", 0.9298, 0.9891, 0.9504], ["O", 0.8127, 0.5111, 0.3744], ["Sm", 0.1059, 0.5036, 0.3032], ["Sm", 0.7543, 0.0539, 0.8422], ["O", 0.144, 0.3799, 0.1185], ["Ta", 0.9759, 0.341, 0.105], ["O", 0.1153, 0.4073, 0.7094], ["O", 0.8904, 0.9693, 0.6809], ["Ta", 0.5254, 0.7177, 0.4734], ["O", 0.9073, 0.8124, 0.4193], ["O", 0.8197, 0.2352, 0.8015], ["O", 0.3549, 0.3003, 0.0446], ["O", 0.0065, 0.3449, 0.9174], ["O", 0.522, 0.6456, 0.2889], ["Ta", 0.9708, 0.0204, 0.1129], ["O", 0.0188, 0.0136, 0.4202], ["O", 0.0746, 0.7467, 0.9999], ["O", 0.9102, 0.8549, 0.1715], ["O", 0.4181, 0.7346, 0.7769], ["O", 0.1123, 0.9251, 0.662], ["Ta", 0.4833, 0.3647, 0.1326], ["O", 0.8537, 0.7406, 0.9525], ["Ta", 0.4385, 0.603, 0.8803], ["Sm", 0.2401, 0.3086, 0.5699], ["O", 0.182, 0.1144, 0.5721], ["O", 0.5865, 0.2432, 0.0791], ["O", 0.4367, 0.9463, 0.9162], ["O", 0.6581, 0.8588, 0.8506], ["O", 0.9598, 0.5191, 0.0973], ["O", 0.7149, 0.0464, 0.0423], ["O", 0.0812, 0.5716, 0.5046], ["Sm", 0.2142, 0.3555, 0.9114], ["Ta", 0.4397, 0.985, 0.2827], ["O", 0.188, 0.3387, 0.3835], ["O", 0.9041, 0.4329, 0.662], ["Sm", 0.7396, 0.8927, 0.2845], ["Sm", 0.5945, 0.1192, 0.491], ["Ta", 0.5008, 0.903, 0.768], ["O", 0.431, 0.3371, 0.5658], ["Ta", 0.9518, 0.6907, 0.0951], ["O", 0.531, 0.4964, 0.7589], ["O", 0.852, 0.0698, 0.2234], ["O", 0.6688, 0.3048, 0.5818], ["Ta", 0.3961, 0.6629, 0.1798], ["O", 0.3134, 0.5095, 0.8497], ["O", 0.2862, 0.2047, 0.7782], ["Ta", 0.0146, 0.0546, 0.5868], ["O", 0.6121, 0.8276, 0.123], ["O", 0.722, 0.9785, 0.475], ["O", 0.5864, 0.037, 0.7084], ["O", 0.3521, 0.948, 0.6813], ["O", 0.3625, 0.8281, 0.223], ["Sm", 0.2464, 0.23, 0.2177], ["O", 0.0489, 0.1729, 0.1058], ["O", 0.4503, 0.5247, 0.0659], ["Ta", 0.2262, 0.0549, 0.7393], ["O", 0.5812, 0.7877, 0.6225], ["O", 0.8242, 0.2731, 0.0903], ["O", 0.0432, 0.6938, 0.2454], ["O", 0.6928, 0.7262, 0.4042], ["O", 0.6248, 0.448, 0.2091], ["O", 0.4946, 0.8678, 0.4059], ["O", 0.5918, 0.0444, 0.2588]]}, "run_times": ["r²SCAN and HSE06 on the channel's crystal in our DFT code (4 atoms): 11 s on 16 vCPUs (Intel Xeon).", "melt, quench and vibrations of the glass with PET-MAD, 6 runs (93 atoms): 1,441 to 2,507 s each on 4 vCPUs (AMD EPYC).", "r²SCAN relaxation of the glass in our DFT code, 6 runs (93 atoms): 214 to 911 s each on 16 vCPUs (Intel Xeon).", "levels of the glass in our DFT code, once with HSE06 and twice with dielectric-dependent PBE0, 6 runs (93 atoms): 222 to 548 s each on 16 vCPUs (AMD EPYC, Intel Xeon).", "melt and quench of the insulator on the channel with PET-MAD, 10 runs (276 atoms): 1,202 to 2,524 s each on 16 vCPUs (AMD EPYC).", "r²SCAN relaxation of the stack in our DFT code, 10 runs (366 atoms): 435 to 1,155 s each on 16 vCPUs (Intel Xeon)."]}